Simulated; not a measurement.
{"formula": "La2Ni3AgAs4", "space_group": "P-4m2", "property": "electric field gradients and quadrupole couplings", "method": {"name": "r²SCAN", "program": "our DFT code", "known_error": "In our tests on 74 crystals, 83 quadrupole couplings of various elements lay typically 10% from the measured ones, and within 25% four times in five, though small ones can be far off."}, "notes": ["The gradients are for atoms at rest. Vzz is the tensor's principal value of largest size. A coupling is the size of eQVzz/h, for the isotope's tabulated quadrupole moment Q (Stone, IAEA, INDC(NDS)-0833, 2021). A site's number counts its element's sites in the structure's order."], "caution": "Some of these results are doubtful; see the notes after them.", "structure": {"cell": {"a": 4.325, "c": 9.666}, "sites": [["La", "2g", 0, 0.5, 0.2572], ["Ni", "1a", 0, 0, 0], ["Ni", "2g", 0, 0.5, 0.6064], ["Ag", "1b", 0.5, 0.5, 0], ["As", "1c", 0.5, 0.5, 0.5], ["As", "1d", 0, 0, 0.5], ["As", "2g", 0, 0.5, 0.8545]], "relaxed_in": "r²SCAN", "starting_structure": "a calculated one from the Alexandria database"}, "values": {"sites": {"La": {"Vzz_1e21_V_per_m2": -0.66, "asymmetry": 0.76, "isotope": "139La", "quadrupole_coupling_size_MHz": 3.3, "highest_NQR_line_MHz": 0.663}, "Ni1": {"Vzz_1e21_V_per_m2": 1.92, "asymmetry": 0.0, "isotope": "61Ni", "quadrupole_coupling_size_MHz": 7.54, "highest_NQR_line_MHz": 3.77}, "Ni2": {"Vzz_1e21_V_per_m2": -0.94, "asymmetry": 0.55, "isotope": "61Ni", "quadrupole_coupling_size_MHz": 3.66, "highest_NQR_line_MHz": 1.92}, "Ag": {"Vzz_1e21_V_per_m2": 1.1, "asymmetry": 0.0}, "As1": {"Vzz_1e21_V_per_m2": -11.7, "asymmetry": 0.0, "Vzz_axis": "along c", "isotope": "75As", "quadrupole_coupling_size_MHz": 87.7, "highest_NQR_line_MHz": 43.8}, "As2": {"Vzz_1e21_V_per_m2": -11.7, "asymmetry": 0.0, "Vzz_axis": "along c", "isotope": "75As", "quadrupole_coupling_size_MHz": 87.8, "highest_NQR_line_MHz": 43.9}, "As3": {"Vzz_1e21_V_per_m2": 2.45, "asymmetry": 0.46, "Vzz_axis": "along c (towards a neighbouring Ni)", "isotope": "75As", "quadrupole_coupling_size_MHz": 18.4, "highest_NQR_line_MHz": 9.53}}}, "ground_state": {"method": "r²SCAN", "program": "our DFT code", "energy_above_hull_meV_per_atom": 55, "magnetic_order": "none"}, "notes_on_the_results": {"notes": ["By Löwdin's projections, As1's p orbital along the axis of Vzz holds 1.34 electrons, and the two across it 1.16 each on average; As2's p orbital along the axis of Vzz holds 1.34 electrons, and the two across it 1.16 each on average; As3's p orbital along the axis of Vzz holds 1.32 electrons, and the two across it 1.33 each on average. These counts move charge from anions to cations, so they compare only between sites with like neighbours, and to about 0.03 electron. In our tests an imbalance of under 0.2 electron followed the gradient poorly.", "The gradient at Ni1 and Ni2 is less sure than the known error says. In our repeats of gradients over 0.3 × 10²¹ V/m² that passed our other checks, our DFT code's and VASP's sizes differed by over a quarter at 17 of 48 sites of Ni and 12 of 44 of Ir, against 4% of all others.", "At La, Ni1, Ni2 and Ag, a coarser mesh of k-points may change the gradient by up to a quarter, or by 0.04 × 10²¹ V/m² where it is small."]}, "run_times": {"this_property": ["Our DFT code, r²SCAN single point with electric field gradients (10 atoms, 2,250 k-points): 28 s on 16 vCPUs (AMD EPYC).", "Our DFT code, r²SCAN single point with electric field gradients (10 atoms, 1,024 k-points): 2.1 min on 4 vCPUs (Intel Xeon).", "Our DFT code, r²SCAN single point (10 atoms, 486 k-points): 85 s on 4 vCPUs (Intel Xeon).", "Together these used 21 vCPU-minutes."]}}